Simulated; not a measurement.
{"formula": "Pb2B2S5", "space_group": "P4_12_12", "property": "refractive index and optical absorption", "method": {"name": "r²SCAN by independent particles, moved to HSE06's gap, without excitons, local fields, phonons or spin–orbit coupling", "program": "dft", "known_error": "In our tests on 54 crystals with direct gaps over 1.2 eV, it missed the refractive index measured below the gap by 3% on average, while Abbe numbers were about a quarter too high, and absorption near the edge was often only half the measured."}, "notes": ["If p, d or f levels of Pb form a band edge, spin–orbit coupling mixes them, which can brighten a weak or forbidden transition, though not one that parity forbids.", "The onsets share the error of HSE06's gap. In our tests on 56 compounds of Tl, Pb or Bi, HSE06 without spin–orbit coupling missed the measured gap by 0.5 eV on average, and was usually too wide.", "The remaining notes are on the crystal's structure and ground state.", "Without spin–orbit coupling, the gap in r²SCAN of a compound of Pb, Bi or Po can be far wider than the real one, as it is in PbTe and Bi₂Te₃.", "With spin–orbit coupling a gap in r²SCAN is usually too narrow, so it needn't be nearer the real one than the gap without."], "caution": "Some of these results are doubtful; see the notes after them.", "values": {"refractive_index_at_long_wavelengths": 2.77, "electronic_permittivity": 7.68, "refractive_index_at_589_nm": 3.03, "refractive_index_at_589_nm_by_polarisation": {"across c": 3.06, "along c": 2.97}, "birefringence_at_long_wavelengths": 0.071, "birefringence_at_589_nm": 0.099, "abbe_number": null, "onset_of_direct_absorption_at_1_per_μm_eV": 2.64, "onset_above_band_gap_eV": 0.25, "onset_of_direct_absorption_at_10_per_μm_eV": 3.03, "direct_absorption_at_589_nm_per_μm": 0, "efficiency_of_an_ideal_solar_cell_0.5_μm_thick_by_direct_absorption_percent": 9.3}, "structure": {"cell": {"a": 9.702, "c": 15.662}, "sites": [["Pb", "8b", 0.0491, 0.3537, 0.0876], ["Pb", "8b", 0.0575, 0.7663, 0.07], ["B", "8b", 0.068, 0.0942, 0.8157], ["B", "8b", 0.0741, 0.7718, 0.8192], ["S", "4a", 0.4016, 0.4016, 0], ["S", "4a", 0.7356, 0.7356, 0], ["S", "8b", 0.066, 0.934, 0.6098], ["S", "8b", 0.0717, 0.2515, 0.8885], ["S", "8b", 0.0737, 0.6157, 0.8955], ["S", "8b", 0.0947, 0.235, 0.2517]], "relaxed_in": "r²SCAN", "starting_structure": "a calculated one from the Materials Project"}, "ground_state": {"method": "r²SCAN", "program": "dft", "energy_above_hull_meV_per_atom": 0, "magnetic_order": "none"}, "notes_on_the_results": {"notes": ["Every transition is moved up by 0.43 eV, which makes the least direct gap 2.47 eV, as in HSE06. The band gap in HSE06 is 2.39 eV, and without phonons nothing is absorbed between the two.", "The transition across r²SCAN's least direct gap, at Γ, is weak: its Kane energy 2|p|²/m is 0.10 eV, as a mean over polarisations (0.00 across c and 0.31 along c). The first transition at that point whose mean Kane energy is 1 eV or more lies 0.47 eV higher.", "The polarisations' onsets lie close together: their spread, from where one reaches 1 per μm to where all do, is 0.01 eV.", "Up to 9 eV, the mean ε₂, smoothed by 0.1 eV, has a peak of 12 at 4.6 eV.", "The mean index rises by 0.2899 from 656 to 486 nm, for an Abbe number of 7.0, which doesn't count, since the crystal absorbs at or near those wavelengths.", "Sunlight (AM1.5G) offers 7.6 mA/cm² above the band gap of 2.39 eV, of which a film 500 nm thick on a mirror, with no reflection at its front, absorbs 4.8 by direct transitions. With only the radiative loss of a perfect absorber with that gap, a film's efficiency would be 9.3%.", "Spin–orbit coupling, which is left out, narrows the least direct gap by 0.46 eV, and may move the onsets by as much. The absorption at 589 nm could then be much stronger. A solar cell's efficiency could be far from this one.", "The remaining notes are on the crystal's structure and ground state.", "The ground state's band edges weren't searched for again with spin–orbit coupling, so its gap with that may be too wide."]}, "run_times": {"this_property": ["HSE06 single point with band energies (72 atoms, 4 k-points, bands at 4 k-points): 2.5 min on 32 vCPUs (Intel Xeon).", "r²SCAN single point with independent-particle optics (72 atoms, 18 k-points, 535 bands, k·p interpolation between the k-points): 73 s on 16 vCPUs (AMD EPYC).", "r²SCAN single point with independent-particle optics (72 atoms, 18 k-points, 1 k-point for the optics, 114 empty bands): 2.3 min on 16 vCPUs (Intel Xeon).", "Together these used 2.3 vCPU-hours."]}}